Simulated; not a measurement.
{"formula": "NbV3Mn4", "space_group": "Pmmm", "property": "magnetic ordering temperature, exchange couplings and magnons", "method": {"name": "r²SCAN linear response, with a classical Monte Carlo", "program": "The DFT code and UppASD 6.0.2"}, "notes": ["The spins are turned slightly, with all the electrons free to relax, and the energy is mapped on E = −Σ J e·e over pairs of unit vectors, so a positive J favours parallel spins.", "The Curie–Weiss temperature is much rougher than an ordering temperature, and can have the wrong sign where couplings compete.", "A coupling's neighbours are the number of such pairs that an atom of its first site has, on average.", "An element's sites are numbered as they come in the structure.", "The remaining notes are on the crystal's structure and ground state.", "r²SCAN can give a metal moments that are too large, or that the real one lacks, and can choose the wrong order.", "r²SCAN's large moments on V made several metals' volumes over 5% too large in our tests."], "caution": "Some of these results are doubtful; see the notes after them.", "values": {"curie_temperature_K": 2500, "mean_field_temperature_K": 3440, "curie_weiss_temperature_K": -5590, "model_keeps_the_order": true, "magnon_bandwidth_meV": 907, "spin_wave_stiffness_meV_Å2": 8180, "exchange_stiffness_pJ_per_m": 52, "mean_spins_with_what_they_induce_μB": {"V1": 2.34, "V2": 2.3, "Mn1": 1.52, "Mn2": 2.69, "Mn3": 2.25}, "chief_couplings": [{"pair": "V1–Mn3", "distance_Å": 2.56, "neighbours": 4, "spins": "opposed", "J_meV": -159.2}, {"pair": "V2–Mn2", "distance_Å": 2.6, "neighbours": 2, "spins": "opposed", "J_meV": -154.9}, {"pair": "V1–Mn2", "distance_Å": 2.61, "neighbours": 4, "spins": "opposed", "J_meV": -148.3}, {"pair": "V2–Mn3", "distance_Å": 2.61, "neighbours": 4, "spins": "opposed", "J_meV": -139.6}, {"pair": "V2–Mn1", "distance_Å": 2.65, "neighbours": 2, "spins": "opposed", "J_meV": -111.9}, {"pair": "Mn2–Mn3", "distance_Å": 2.98, "neighbours": 4, "spins": "parallel", "J_meV": -28.2}, {"pair": "V1–V2", "distance_Å": 3.01, "neighbours": 4, "spins": "parallel", "J_meV": -61.0}, {"pair": "V1–V1", "distance_Å": 3.01, "neighbours": 2, "spins": "parallel", "J_meV": -55.5}]}, "structure": {"cell": {"a": 3.013, "b": 4.271, "c": 8.6}, "sites": [["Nb", "1a", 0, 0, 0], ["V", "1c", 0, 0, 0.5], ["V", "2r", 0, 0.5, 0.2531], ["Mn", "1f", 0.5, 0.5, 0], ["Mn", "1h", 0.5, 0.5, 0.5], ["Mn", "2s", 0.5, 0, 0.2589]], "relaxed_in": "r²SCAN", "starting_structure": "a calculated one from the Alexandria database"}, "ground_state": {"method": "r²SCAN", "program": "dft", "energy_above_hull_meV_per_atom": 47, "magnetic_order": "ferrimagnetic"}, "notes_on_the_results": {"notes": ["Its ordering temperature is far above any that has been measured, so it is probably much too high.", "In this calculation it is a metal. The moment on Nb (1.10 μB) counts as induced, and not as a spin. Induced moments are by Hirshfeld's partitioning.", "All of one atom's couplings add up to: V1 +1000, V2 +978, Mn1 +599, Mn2 +934, Mn3 +797 meV. In such a sum each counts as positive where it favours this order. The model fades them out between 12 and 24 Å, and each sum is of the faded ones, though the chief couplings are given whole. In the model, parallel spins lie 1120 meV per spin above this order, with the structure held.", "In the model this order is stable against every small turn, so no spiral, canting or other order lies lower.", "Couplings that oppose this order cancel 31% of those that favour it. The Monte Carlo's figure is sensitive to errors in that share. In a ferrimagnet the Curie–Weiss temperature describes only the susceptibility far above the transition, and says little about the transition itself.", "The magnons are from linear spin-wave theory without anisotropy. The higher magnons would be broadened by the electrons' spin flips.", "The response is on a k-mesh of 768 points, with a smearing of 0.1 eV.", "A metal's distant couplings converge slowly. In our test on 142 metals of up to 16 atoms, by the force theorem, a k-mesh 1.5 times as fine, with the couplings faded out by 36 Å, changed the mean-field temperature by a median 1%. It changed those stiffnesses and magnon speeds that we would give as values by a median 3%, and one in ten by over 14%, and it reversed the order's stability against small turns in 9 of the metals."]}, "run_times": {"this_property": ["r²SCAN single point (8 atoms, 140 k-points, spin-polarised, light settings): 9 s on 4 vCPUs (AMD EPYC).", "r²SCAN single point with exchange couplings (8 atoms, 768 k-points, spin-polarised): 13 min on 8 vCPUs (Intel Xeon).", "UppASD, classical Heisenberg Monte Carlo temperature scan with the model's ground state and spin waves (7 spins and 12,948 couplings per cell, supercells of some thousands of spins): 14 min on 4 vCPUs (AMD EPYC).", "Together these used 2.7 vCPU-hours."]}}